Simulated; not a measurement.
{"formula": "Ca2Rh3Ge", "space_group": "R-3m", "property": "Bader charges", "method": {"name": "r²SCAN, with Bader's analysis of the density", "program": "our DFT code", "known_error": "In our tests on over 100 crystals, our DFT code's and VASP's mean charges of an element differed by 0.01 e in the median, and by about 0.3 e at most, in perchlorates, where our DFT code's match a calculation with all the electrons."}, "notes": ["A Bader charge is not an oxidation state: in a salt it's usually smaller, and in an alloy it also counts how the atoms share the space.", "Our own script averages the atoms' charges, and gives any maximum of the density on a bond between two like atoms of a non-metal or metalloid to those atoms.", "Electrons between the atoms, as in an electride, count as an atom's unless the density has a maximum there."], "values": {"mean_charges_e": {"Ca": 1.32, "Rh": -0.83, "Ge": -0.14}, "mean_basin_volumes_Å3": {"Ca": 12.7, "Rh": 21.0, "Ge": 17.1}}, "structure": {"cell": {"a": 5.529, "c": 11.951}, "sites": [["Ca", "6c", 0, 0, 0.3725], ["Rh", "9d", 0.5, 0, 0.5], ["Ge", "3a", 0, 0, 0]], "relaxed_in": "r²SCAN", "starting_structure": "a calculated one from the Open Quantum Materials Database"}, "ground_state": {"method": "r²SCAN", "program": "our DFT code", "energy_above_hull_meV_per_atom": 0, "magnetic_order": "none"}, "run_times": {"this_property": ["Our DFT code, r²SCAN single point with Bader charges (6 atoms, 10×10×10 k-mesh): 17 s on 4 vCPUs (AMD EPYC)."]}}